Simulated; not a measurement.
{"step": "SiH3Cl* → SiH2Cl* + H*", "covered_by": "CH3*, 12 in the cell, or 7.9 a nm²", "face": "TaSi₂(10-12)", "about": "Part of a network of reactions for the thermal atomic layer deposition of TaSi2 on itself. The slab was cut from the crystal at rev-vdW-DF2's lattice (a = 4.800, c = 6.586 Å), and is 7.6 Å thick, with its lowest 52% of atoms held and Si outermost. In rev-vdW-DF2 it had the lowest surface energy of 24 endings of 6 low-index faces that aren't polar, each in its smallest cell, at chemical potentials midway between those of the film's equilibria with its two neighbouring solids. In rev-vdW-DF2's tests of this slab with Cl, CO and an adatom, a finer k-mesh than the energies' moved an energy of adsorption by up to 0.009 eV (0.6%), a wider cell (where the site was the same) by 0.01 eV (0.7%), and more held layers by 0.06 eV (3.8%), where the percentages are of those energies' mean size.", "method": "Plane-wave PAW DFT in our DFT code. rev-vdW-DF2 made the structures and vibrations, from starts that learned potentials proposed, and r²SCAN+rVV10, optB88-vdW and RPBE are single points on those structures. optB88-vdW is close kin to rev-vdW-DF2, so their agreement shows little. RPBE has no dispersion, so it binds large fragments too weakly, to the slab and to each other. A star marks what is adsorbed. Energies are electronic, with no zero-point energy unless they say so. PET-MAD ran with D3 dispersion. The slab is Ta27Si60, with its lowest 45 atoms held, in a cell of 1.53 nm² by 25 Å, with a dipole correction. Its k-mesh is 2×2 shifted for structures and 3×3 shifted for energies, which are extrapolated from a Gaussian smearing of 0.2 eV. Each energy had a search for lower electronic states. rev-vdW-DF2's also tested for a magnet, and the other methods have spin only where it found one. In a bond or a structure the slab's atoms are marked (s) and the layer's (l), and z is from the slab's highest atom under the layer alone. Atoms count as bonded within 1.22 times the sum of their covalent radii plus 0.1 Å, and hollows of different stacking aren't told apart. Wavenumbers are with the slab held still, so by the reduced mass the stretch of a bond to one of its atoms is too low, by up to about half where that atom is much the lighter. The layer is held still too, so the stretch of a heavy atom's bond to one of its light atoms can be several times too low. The layer's copies are spectators, and whatever the equation names is added to them. Every structure has that same count, which stay whole on the slab but are arranged anew, and its energy is taken against the layer alone, as its own search arranged it, which needn't be the lowest way. What is added can squeeze the spectators into the rest of a small cell, which can cost more than on a wide face at this coverage. Only a metal atom that is added, bare or in a complex, may bond to spectators, and not if one of its ligands is their like. Any other bond to one counts as another species, and so as another step. Whether such a layer would form, or last at a process's temperature, isn't tested here. Each reactant and product is at its lowest found, in a cell of its own with the whole layer. But SiH3Cl* was sought by landing the free molecule, so a lower form may lie behind a barrier. A path may pass through such a form, and the values still count from the given one.", "the_layer_alone_in_rev-vdW-DF2": {"copies_by_their_bonds": {"C to 1 Si": 7, "C to 1 Si and 1 Ta; H to 1 Ta": 3, "C to 1 Ta": 2}, "it_rebuilds_the_face": "It moves atoms of the slab by up to about 1.1 Å."}, "search": "The learned potential PET-MAD began 18 scans and 40 guesses with the bonds half made, tried tops in 64 further arrangements of the spectators, and refined the lowest. DFT tried 3 of its lowest paths, and a lower one may exist. Moves between sites, of the spectators too, are taken to be faster than the step.", "known_errors": ["Against 15 barriers of small molecules on Ru, Rh, Ir and NiAl, derived from measurements (three are those of functionals that match molecular beams, one of them RPBE), the mean absolute error was 0.41 eV (46% of the mean size) in rev-vdW-DF2, 0.50 (55%) in r²SCAN+rVV10, 0.35 (39%) in optB88-vdW and 0.16 (18%) in RPBE. On average rev-vdW-DF2 put the 7 from the gas 0.56 eV (77%) too low, the 5 splittings on the surface 0.29 eV (31%) too low and the 3 recombinations 0.28 eV (22%) too high. In rev-vdW-DF2, 29 differences between them of over 0.2 eV (0.87 on average) were 58% off, and 86% had the right sign. So rev-vdW-DF2 missed our pass mark (0.2 eV and 25%, with differences under 50% off and 85% right in sign). RPBE met it. Trends between faces are barely tested. No measured case had a halogen, a precursor or a large ligand, or was on Mo or a silicide.", "That check is of clean faces. Among spectators only two values were checked, water's binding among O on Ru and CO's barrier to burning among O on Rh (with 0.44 of a layer, against the measured 0.5), and the mean absolute error was 0.18 eV (20% of the mean size) in rev-vdW-DF2, 0.33 (37%) in r²SCAN+rVV10, 0.18 (21%) in optB88-vdW and 0.27 (30%) in RPBE. These are too few for a pass.", "A lower arrangement may exist. A fragment that is no step's reactant has seldom had such a start.", "Of 161 random states and tops on covered faces, a search twice as long from another seed found one lower by over 0.1 eV for 29 (18%), by 1.12 eV at most, and only a higher one for 25. It found one for 1 of the 2 that had none.", "In 14 random cases with no spin in the narrower cells, VASP's r²SCAN+rVV10 gave the saddles' heights over their two ends within 0.008 eV of this program's on average (1.0% of their mean size), and 0.04 eV at worst."], "outcome": "The top is a saddle that was converged on DFT's forces, with a negative curvature along its mode. DFT relaxations from its two sides gave the structures before and after it. Those could stop at 0.05 eV/Å, so either may be a shelf and no true minimum.", "top_above_the_reactants_eV": {"covered": {"rev-vdW-DF2": 0.08, "r²SCAN+rVV10": 0.11, "optB88-vdW": 0.09, "RPBE": 0.08, "range": "0.03 eV, of values near zero (0.03 eV without RPBE)"}, "clean": {"rev-vdW-DF2": 0.04, "r²SCAN+rVV10": 0.05, "optB88-vdW": 0.05, "RPBE": 0.05}}, "top_above_the_free_molecule_eV": {"covered": {"rev-vdW-DF2": -0.31, "r²SCAN+rVV10": -0.39, "optB88-vdW": -0.14, "RPBE": 0.96, "range": "1.35 eV, 300% of their mean size (0.25 eV without RPBE)", "signs": "differ, but only by RPBE's"}, "clean": {"rev-vdW-DF2": -0.92, "r²SCAN+rVV10": -0.98, "optB88-vdW": -0.75, "RPBE": -0.15}}, "top_above_the_products_eV": {"covered": {"rev-vdW-DF2": 1.15, "r²SCAN+rVV10": 1.26, "optB88-vdW": 1.12, "RPBE": 1.0, "range": "0.26 eV, 23% of their mean size (0.14 eV without RPBE)"}, "clean": {"rev-vdW-DF2": 0.45, "r²SCAN+rVV10": 0.55, "optB88-vdW": 0.37, "RPBE": 0.38}}, "reaction_energy_eV": {"covered": {"rev-vdW-DF2": -1.07, "r²SCAN+rVV10": -1.15, "optB88-vdW": -1.03, "RPBE": -0.92, "range": "0.23 eV, 22% of their mean size (0.12 eV without RPBE)", "signs": "agree"}, "clean": {"rev-vdW-DF2": -0.41, "r²SCAN+rVV10": -0.5, "optB88-vdW": -0.32, "RPBE": -0.33}}, "rise_of_the_top_from_the_clean_face_eV": {"rev-vdW-DF2": 0.61, "r²SCAN+rVV10": 0.59, "optB88-vdW": 0.61, "RPBE": 1.11, "range": "0.52 eV, 71% of their mean size (0.02 eV without RPBE)", "signs": "agree"}, "rates": {"about": "By transition-state theory, at kT/h over the highest in free energy of the top and the two sides, with no tunnelling, diffusion or count of equivalent paths. Where two fragments meet, a constant is per site, and is to be multiplied by both coverages. The adsorbate's atoms vibrate harmonically on a rigid slab, with imaginary modes and those under 50 cm⁻¹ raised to that, which understates the entropy of what is loosely bound. They leave out the layer's own vibrations and the entropy of its arrangements.", "°C": [200, 300, 400], "forward": {"rev-vdW-DF2_zero_point_change_to_the_top_eV": -0.06, "rev-vdW-DF2_prefactor_over_the_top_at_300_°C_per_s": "7.3e+12", "log10_rate_constant_per_s": {"rev-vdW-DF2": [12.5, 12.6, 12.7], "r²SCAN+rVV10": [12.3, 12.4, 12.5], "optB88-vdW": [12.4, 12.5, 12.6], "RPBE": [12.6, 12.7, 12.8], "range": [0.3, 0.3, 0.3], "range_without_RPBE": [0.2, 0.2, 0.2]}}, "backward": {"rev-vdW-DF2_zero_point_change_to_the_top_eV": 0.02, "rev-vdW-DF2_prefactor_over_the_top_at_300_°C_per_s": "6.2e+12", "log10_rate_constant_per_s": {"rev-vdW-DF2": [0.3, 2.5, 4.1], "r²SCAN+rVV10": [-0.8, 1.6, 3.3], "optB88-vdW": [0.6, 2.8, 4.3], "RPBE": [1.9, 3.8, 5.2], "range": [2.7, 2.2, 1.9], "range_without_RPBE": [1.4, 1.2, 1.0]}}, "from_the_gas": {"about": "Of an ideal gas that is trapped at every collision, and then either leaves or takes this step, on 15 sites a nm². It assumes a free way to where the path begins, which may be a ready hole in the layer, so the real chance may be orders of magnitude lower.", "collisions_per_site_and_s_at_10_Pa": [9900.0, 9000.0, 8300.0], "log10_chance_per_collision_if_the_way_in_is_free": {"rev-vdW-DF2": [-1.0, -1.4, -1.7], "r²SCAN+rVV10": [-0.3, -0.8, -1.2], "optB88-vdW": [-2.7, -2.9, -3.0], "RPBE": [-14.5, -12.6, -11.3], "range": [14.2, 11.8, 10.1], "range_without_RPBE": [2.4, 2.1, 1.8]}}}, "in_rev-vdW-DF2": {"apart": {"SiH3Cl*": "Si to 1 Si and 2 Ta; H to 1 Ta (×2)", "H*": "H to 1 Si and 1 Ta", "SiH2Cl*": "Si to 1 Si and 2 Ta; H to 1 Ta (×2)"}, "along_the_path": {"before": {"eV_against_the_top_on_the_structures_mesh": -0.08, "parting_Si1–H2_Å": 1.67, "bonded": "Si to 1 Si and 2 Ta; H to 1 Ta (×2)"}, "top": {"eV_against_the_top_on_the_structures_mesh": 0.0, "parting_Si1–H2_Å": 2.06, "bonded": "Si to 2 Si and 2 Ta; H to 1 Ta (×2)"}, "after": {"eV_against_the_top_on_the_structures_mesh": -0.18, "parting_Si1–H2_Å": 2.87, "bonded": "Si to 2 Si and 2 Ta; H to 1 Si and 1 Ta; H to 1 Ta"}}, "at_the_top": {"bonds_to_the_slab_Å": {"Si1–Ta(s)": [2.58, 2.6], "Si1–Si(s)": [2.75, 2.83], "H2–Ta(s)": [1.82], "H3–Ta(s)": [1.86]}, "own_bonds_Å": {"Si1–H3": 1.77, "Si1–H4": 1.49, "Si1–Cl5": 2.14}, "bader_charge_e": -0.84, "bader_charges_e": {"Si1": 1.43, "H2": -0.38, "H3": -0.5, "H4": -0.64, "Cl5": -0.74}, "work_function_eV": {"the_layer_alone": 3.86, "with_it": 4.11}, "wavenumbers_cm-1": "145i 88 107 177 256 299 450 537 590 739 808 887 1611 1738 2176", "to_the_nearest_spectators_Å": ["H4–H(l) 1.69", "H3–H(l) 2.39", "H2–C(l) 2.40"], "structure_Å": "Si1 0.00 0.00 0.70; H2 0.41 1.98 0.30; H3 1.30 -1.20 0.79; H4 -1.17 -0.81 1.15; Cl5 0.55 0.62 2.68; Ta(s) 0.03 1.49 -1.41; Ta(s) 1.38 -1.33 -1.06; Si(s) -2.40 0.69 -0.47; Si(s) 2.43 0.96 -0.39; H(l) -2.60 -1.61 1.53; H(l) 2.48 -2.66 2.27; C(l) -0.31 4.03 1.31"}}, "notes": ["In RPBE the reactant lies above the free molecule at this structure, so barriers and rates from that state mean little there."], "doubts": ["The barrier to getting through the layer from the gas has no estimate here, and may be what limits this step.", "Some of these results are doubtful; see the notes after them."], "notes_on_the_results": {"doubts": ["SiH3Cl*, with the layer, moves an atom of the slab by about 1.26 Å, so it doesn't simply lie on the face as that was cut.", "In rev-vdW-DF2 2 of 6 starts of SiH3Cl* didn't stay as they were. The lowest of those moved an atom of the surface by 1.8 Å, 0.17 eV below the given state, which may be short-lived.", "On PET-MAD 16 of 112 starts of SiH3Cl* broke up, so it may split where it reaches the slab, as most of those starts put it in a ready hole in the layer. Its state is only the lowest that stayed whole.", "On PET-MAD 7 of 40 starts of SiH3Cl* on the clean face broke up, so it may split as it lands. Its state is only the lowest that stayed whole.", "H*, with the layer, moves an atom of the slab by about 1.3 Å, so it doesn't simply lie on the face as that was cut.", "SiH2Cl*, with the layer, moves an atom of the slab by about 1.51 Å, so it doesn't simply lie on the face as that was cut.", "The top, with the layer, moves an atom of the slab by about 1.27 Å, so it doesn't simply lie on the face as that was cut."]}, "run_times": ["a search for a fragment's layers with the learned potential PET-MAD (167 atoms): 6,184 s on 16 vCPUs (AMD EPYC).", "anneals by molecular dynamics, and relaxations with a learned potential, and not DFT (135 atoms): 141 s on one shared H100.", "relaxations with a learned potential, and not DFT (135 atoms): 2 s on one shared H100.", "rev-vdW-DF2 relaxation of a slab in our DFT code, 5 runs (135 atoms): 178 to 599 s each on 16 vCPUs (AMD EPYC, Intel Xeon).", "rev-vdW-DF2 single point on a slab in our DFT code, with a search for lower electronic states, 3 runs (135 to 140 atoms): 43 to 595 s each on 16 vCPUs (AMD EPYC, Intel Xeon).", "a search for a fragment's poses with the learned potential PET-MAD (92 atoms): 499 s on 16 vCPUs (AMD EPYC).", "a search for a step's saddles with the learned potential PET-MAD, 2 runs (92 to 140 atoms): 493 to 1,390 s each on 16 vCPUs (AMD EPYC).", "a search for a fragment's poses among spectators with the learned potential PET-MAD (140 atoms): 3,125 s on 16 vCPUs (Intel Xeon).", "rev-vdW-DF2 search for a saddle and its ends in our DFT code, with the learned potential PET-MAD choosing the steps (140 atoms): 3,934 s on 16 vCPUs (Intel Xeon).", "r²SCAN+rVV10 single point on a slab in our DFT code, with a search for lower electronic states, 2 runs (135 to 140 atoms): 309 to 352 s each on 16 vCPUs (AMD EPYC, Intel Xeon).", "optB88-vdW single point on a slab in our DFT code, with a search for lower electronic states, 2 runs (135 to 140 atoms): 128 to 135 s each on 16 vCPUs (AMD EPYC, Intel Xeon).", "RPBE single point on a slab in our DFT code, with a search for lower electronic states, 2 runs (135 to 140 atoms): 123 to 146 s each on 16 vCPUs (AMD EPYC, Intel Xeon).", "rev-vdW-DF2 force constants of an adsorbate by finite differences in our DFT code (140 atoms): 928 s on 16 vCPUs (Intel Xeon)."]}